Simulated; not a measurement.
{"material": "amorphous Hf₄₉Al₂₉Zr₂₂ oxynitride with 13% N", "family": "amorphous high-κ oxides", "design": {"base": "Hf", "second": "Zr", "second_percent": 22, "third": "Al", "third_percent": 29, "fourth": null, "fourth_percent": 0, "nitrogen": 13}, "nominal_atomic_percent": {"Al": 10.58, "Hf": 17.87, "N": 8.26, "O": 55.27, "Zr": 8.02}, "method": "One cell of this glass, which learned potentials quenched from the melt and DFT then relaxed. One cell's values scatter about the glass's. Springs kept the hot anions from pairing. So fast a quench leaves more disorder than a real glass has, and the composition may really crystallise or unmix. VASP then calculated the cells in r²SCAN+rVV10 at one k-point, without spin. A cell counts as relaxed if no force is over 0.15 eV/Å. A learned potential proposes how the ions follow a strain or a field, and directions in which it slides are pinned. That can leave one cell's modulus a fifth too high. The moduli are Voigt's averages, an upper bound. Neighbours are counted within 1.32 times the cation's usual distance to its three nearest anions, and their means are over the cations. The mean bond length averages each kind of bond's median. The formation energy is from the elements' crystals and molecules, whose runs had their own cutoff and k-meshes, with no correction. The electrons' responses are plain r²SCAN's. The spectrum is of independent electrons on a finer mesh, with the empty bands raised by HSE06's shift. Tauc's line is fitted where α is 30,000 to 200,000 per cm, and no gap is given where it ends well below the cells' lowest transitions. The index is at 633 nm, from ε∞ in a finite field, with that spectrum's dispersion.", "check_against_measurements": {"summary": "Against measurements on dense films and bulk glasses of oxides and oxynitrides, this method's mean error, and its root-mean-square error in a change, were: density 1% low and 5% (45 cases); Young's modulus 18% low and 21% (29 cases); index 1% high and 3% (34 cases); dielectric constant κ 3% low and 37% (76 cases); Tauc gap 13% low and 23% (31 cases, and 1 with no value). Over amorphous materials of all sorts, they were 1% high and 2% for 50 bond lengths, and 1% high and 13% for 53 coordination numbers. No formation energy or thermal conductivity was compared.", "properties": {"density": {"bar": "met", "least_change_taken_as_resolved": "12%"}, "Young's modulus": {"bar": "missed, with an error in a change of 21% (23% among films), against a bar of 11% and 64% for predicting no change", "least_change_taken_as_resolved": "26%"}, "refractive index": {"bar": "missed, with an error in a change of 4.1% among films, against a bar of 3.5% and 19% for predicting no change", "least_change_taken_as_resolved": "7%"}, "dielectric constant κ": {"bar": "missed, with an error in a change of 37% (45% among films), against a bar of 15% and 90% for predicting no change", "least_change_taken_as_resolved": "57%"}, "Tauc gap": {"bar": "missed, with an error in a change of 23%, against a bar of 9% and 39% for predicting no change", "least_change_taken_as_resolved": "26%"}, "mean bond length": {"bar": "missed, with an error in a change of 2.7% among films, against a bar of 2% and 22% for predicting no change", "least_change_taken_as_resolved": "4%"}, "mean coordination number": {"bar": "missed, with an error in a change of 13% (15% among films), against a bar of 10% and 69% for predicting no change", "least_change_taken_as_resolved": "17%"}}}, "atoms_in_the_cell": {"Al": 12, "Hf": 18, "N": 8, "O": 58, "Zr": 8}, "density_g_per_cm3": 6.839, "youngs_modulus_gpa": 126.603, "mean_coordination": 5.579, "mean_bond_length_angstrom": 2.048, "formation_energy_ev_per_atom": -3.256, "bulk_modulus_gpa": 128.791, "shear_modulus_gpa": 47.375, "failures": [], "structure_from_the_learned_potential": {"cubic_cell_side_angstrom": 10.903, "positions_angstrom": {"Al": [[8.893, 5.83, 1.807], [2.642, 7.008, 6.088], [3.181, 9.768, 9.517], [10.333, 0.281, 1.226], [5.104, 10.243, 7.393], [0.377, 5.297, 7.788], [8.647, 6.891, 6.725], [2.098, 2.495, 2.79], [2.689, 7.286, 10.791], [4.751, 6.037, 4.838], [5.228, 3.216, 3.716], [2.087, 9.927, 6.885]], "Hf": [[6.676, 0.484, 2.055], [6.971, 1.389, 5.412], [6.808, 4.272, 6.581], [5.275, 9.11, 4.08], [3.17, 1.396, 5.271], [1.846, 4.155, 5.549], [9.52, 2.936, 7.783], [5.146, 7.006, 8.472], [7.619, 8.391, 0.166], [7.943, 9.498, 7.27], [1.648, 9.772, 3.855], [9.572, 4.24, 4.843], [10.342, 8.296, 9.214], [1.185, 3.075, 10.752], [7.105, 1.074, 9.848], [3.45, 0.035, 1.239], [8.804, 2.78, 2.041], [8.827, 9.512, 3.975]], "N": [[10.278, 9.899, 10.727], [10.897, 4.245, 9.335], [8.915, 1.475, 9.151], [10.871, 4.006, 6.518], [5.67, 4.51, 4.947], [8.363, 2.824, 6.04], [9.99, 6.633, 8.0], [3.014, 2.902, 6.659]], "O": [[0.452, 5.128, 4.227], [4.433, 9.011, 8.442], [10.532, 2.053, 1.048], [5.364, 4.873, 10.683], [5.072, 1.448, 4.611], [1.157, 1.419, 9.792], [7.103, 7.51, 7.426], [5.264, 7.184, 3.588], [6.987, 10.216, 3.709], [10.773, 1.384, 7.227], [1.743, 8.468, 5.96], [1.902, 5.739, 7.034], [8.874, 0.422, 2.274], [6.061, 9.809, 5.982], [6.587, 10.808, 8.192], [2.563, 0.667, 3.198], [1.427, 3.998, 1.87], [10.606, 10.272, 4.245], [3.522, 9.647, 4.566], [3.816, 0.322, 10.22], [5.193, 4.146, 2.149], [3.069, 3.53, 9.869], [5.936, 2.415, 6.956], [5.318, 4.987, 7.869], [9.785, 2.443, 3.833], [4.402, 7.07, 6.331], [8.731, 8.299, 5.589], [7.339, 6.696, 1.547], [0.85, 10.276, 1.91], [1.636, 9.712, 8.579], [10.613, 6.345, 1.947], [7.38, 2.039, 0.77], [1.261, 2.372, 4.498], [8.915, 4.439, 0.65], [1.493, 0.134, 5.64], [8.292, 5.52, 5.764], [2.897, 5.916, 4.599], [9.288, 7.162, 10.758], [9.076, 8.591, 2.211], [8.553, 0.082, 5.687], [2.65, 2.056, 1.109], [5.997, 7.481, 10.368], [8.099, 4.36, 8.411], [8.644, 4.635, 3.074], [0.933, 7.444, 10.525], [3.229, 6.351, 1.311], [1.449, 7.997, 2.871], [4.97, 1.423, 1.565], [4.99, 9.911, 2.212], [5.536, 2.343, 9.618], [3.381, 3.19, 3.837], [7.04, 2.186, 3.414], [3.443, 6.741, 9.341], [9.986, 9.671, 7.723], [2.996, 9.014, 0.217], [7.006, 10.362, 0.287], [3.594, 0.079, 6.963], [8.241, 8.834, 9.219]], "Zr": [[9.208, 5.29, 9.756], [4.29, 3.257, 8.155], [1.537, 5.854, 2.711], [4.566, 3.078, 0.376], [0.038, 8.366, 1.293], [10.624, 0.336, 9.041], [5.383, 6.019, 1.3], [10.535, 1.171, 5.284]]}}, "structure_relaxed_by_dft": {"cubic_cell_side_angstrom": 10.881, "positions_angstrom": {"Al": [[8.877, 5.819, 1.807], [2.643, 6.984, 6.082], [3.191, 9.754, 9.493], [10.312, 0.273, 1.233], [5.095, 10.236, 7.386], [0.38, 5.271, 7.765], [8.614, 6.872, 6.709], [2.079, 2.493, 2.774], [2.687, 7.278, 10.766], [4.75, 6.033, 4.815], [5.208, 3.21, 3.704], [2.098, 9.899, 6.868]], "Hf": [[6.652, 0.491, 2.062], [6.955, 1.374, 5.393], [6.781, 4.259, 6.574], [5.249, 9.105, 4.084], [3.166, 1.356, 5.229], [1.864, 4.133, 5.525], [9.5, 2.936, 7.778], [5.147, 6.982, 8.468], [7.615, 8.383, 0.166], [7.934, 9.484, 7.265], [1.63, 9.748, 3.853], [9.555, 4.232, 4.828], [10.345, 8.268, 9.174], [1.178, 3.078, 10.727], [7.088, 1.073, 9.84], [3.437, 0.043, 1.229], [8.789, 2.77, 2.043], [8.805, 9.498, 3.967]], "N": [[10.259, 9.871, 10.71], [10.851, 4.223, 9.301], [8.907, 1.473, 9.161], [10.854, 3.979, 6.494], [5.648, 4.498, 4.939], [8.348, 2.816, 6.03], [9.966, 6.608, 7.975], [3.013, 2.869, 6.629]], "O": [[0.463, 5.087, 4.202], [4.433, 8.993, 8.422], [10.522, 2.04, 1.049], [5.36, 4.877, 10.65], [5.072, 1.451, 4.562], [1.183, 1.405, 9.782], [7.075, 7.478, 7.428], [5.239, 7.18, 3.552], [6.962, 10.201, 3.713], [10.741, 1.376, 7.231], [1.746, 8.446, 5.929], [1.906, 5.711, 7.018], [8.852, 0.42, 2.277], [6.049, 9.805, 5.973], [6.581, 10.779, 8.189], [2.549, 0.666, 3.185], [1.426, 3.997, 1.84], [10.581, 10.262, 4.235], [3.52, 9.71, 4.596], [3.841, 0.326, 10.191], [5.175, 4.149, 2.143], [3.054, 3.539, 9.854], [5.921, 2.39, 6.93], [5.292, 4.976, 7.853], [9.773, 2.438, 3.824], [4.405, 7.068, 6.305], [8.693, 8.277, 5.573], [7.336, 6.689, 1.538], [0.848, 10.249, 1.914], [1.642, 9.675, 8.562], [10.586, 6.336, 1.956], [7.359, 2.041, 0.771], [1.261, 2.35, 4.495], [8.912, 4.425, 0.652], [1.477, 0.121, 5.643], [8.272, 5.5, 5.754], [2.897, 5.909, 4.584], [9.288, 7.158, 10.74], [9.045, 8.582, 2.202], [8.54, 0.076, 5.676], [2.64, 2.046, 1.1], [5.977, 7.48, 10.362], [8.055, 4.352, 8.399], [8.613, 4.628, 3.067], [0.932, 7.421, 10.503], [3.225, 6.351, 1.304], [1.447, 7.974, 2.872], [4.955, 1.434, 1.567], [4.966, 9.9, 2.221], [5.53, 2.346, 9.602], [3.361, 3.182, 3.826], [7.048, 2.185, 3.4], [3.42, 6.74, 9.308], [9.978, 9.652, 7.706], [2.981, 9.006, 0.217], [6.998, 10.341, 0.298], [3.586, 0.096, 6.965], [8.238, 8.803, 9.192]], "Zr": [[9.176, 5.283, 9.739], [4.26, 3.239, 8.136], [1.548, 5.85, 2.713], [4.559, 3.085, 0.373], [0.031, 8.342, 1.283], [10.614, 0.339, 9.041], [5.376, 6.026, 1.3], [10.513, 1.175, 5.288]]}}, "run_times": ["melt and quench on the learned potential PET-MAD-S 1.6 (with VASP's single points, to correct its pressure), 6 runs (96 to 104 atoms): 4,281 to 10,910 s each on 4 vCPUs (AMD EPYC).", "r²SCAN+rVV10 relaxation in VASP, 6 runs (96 to 104 atoms): 202 to 888 s each on 16 vCPUs (AMD EPYC, Intel Xeon).", "r²SCAN response to a field in VASP, 4 runs (96 to 101 atoms): 774 to 2,127 s each on 16 vCPUs (AMD EPYC).", "r²SCAN+rVV10 force constants in VASP, 4 runs (96 to 101 atoms): 532 to 786 s each on 16 vCPUs (AMD EPYC).", "r²SCAN+rVV10 elastic constants in VASP, 6 runs (96 to 104 atoms): 1,009 to 2,522 s each on 16 vCPUs (AMD EPYC).", "HSE06 levels in VASP, 4 runs (96 to 101 atoms): 246 to 270 s each on 16 vCPUs (AMD EPYC).", "r²SCAN optical spectrum in VASP, 4 runs (96 to 101 atoms): 527 to 759 s each on 16 vCPUs (AMD EPYC, Intel Xeon)."]}